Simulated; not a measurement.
{"formula": "Mg5GaSn6", "space_group": "Cmmm", "property": "orbital make-up of the electronic states", "method": {"name": "r²SCAN, with Löwdin's projections of the states", "program": "our DFT code", "known_error": "In our tests on 61 crystals, our DFT code and VASP agreed within 0.05 eV on a centre and 1 point on a share nine times in ten, but another choice of orbitals often changes a share by 10 to 60% of itself, and typically moves a centre by 0.1 eV, or by 0.3 for an early metal's d and 0.7 for a metal's p."}, "notes": ["Our DFT code projects the states on free atoms' orbitals, made orthogonal by Löwdin's method, and our own script averages over energy, so counts and shares are approximate.", "A shell's centre is the mean energy of the middle 80% of its filled states, over all its element's atoms, and its marks are the means around their 10% and 90% points. Its count includes its share of the bonds, so a formally empty shell has one too.", "Energies are from the Fermi level, and states are counted down to −17 eV. A shell may have gaps between its marks, so its centre is a mean and needn't be a level. Weight in a distant band can pull a mark far out, and the centre too.", "Densities of states are of both spins, and are converged to about 5%, except beside narrow peaks and in dips. Those at the Fermi level are averaged over about 0.1 eV, so beside a steep edge they take in its tail.", "The rest of the states lies in shells that aren't named, such as most elements' outer s, or in no orbital, as between the atoms. Most metals' empty p shells aren't projected on, so their neighbours' counts and shares take in part of that weight.", "These states are calculated without spin–orbit coupling, which would split Sn 5p.", "The remaining notes are on the crystal's structure and ground state.", "r²SCAN puts grey tin, the reference for Sn, about 0.1 eV per atom too far below white tin, the metal (against the real difference in Mehl et al., arXiv:2010.07168). So a metal's formation energy can be about 0.1 eV too high for each Sn atom, as our fit to measured intermetallics also finds, with a wide scatter. That changes its energy above the hull only where elemental Sn is a competing phase."], "values": {"filled_shells": {"Ga 4s": {"electrons_per_atom": 1.6, "centre_eV": -4.99, "lower_mark_eV": -9.3, "upper_mark_eV": -0.9}, "Ga 4p": {"electrons_per_atom": 1.9, "centre_eV": -4.19, "lower_mark_eV": -9.1, "upper_mark_eV": -0.8}, "Sn 5s": {"electrons_per_atom": 1.7, "centre_eV": -7.06, "lower_mark_eV": -9.9, "upper_mark_eV": -2.1}, "Sn 5p": {"electrons_per_atom": 3.1, "centre_eV": -3.12, "lower_mark_eV": -7.3, "upper_mark_eV": -0.7}}, "states_at_the_fermi_level_per_eV_per_atom": 0.38, "mean_states_per_eV_per_atom_in_ranges_from_the_fermi_level": {"−1.5 to 0 eV": 0.39, "−0.3 to 0 eV": 0.38, "0 to 0.3 eV": 0.4, "0 to 1.5 eV": 0.42}, "shares_at_the_fermi_level_percent": {"Sn 5p": 58, "Sn 5s": 11, "Ga 4p": 5, "Ga 4s": 3, "the rest": 23}, "states_at_the_fermi_level_per_eV_per_atom_of_its_element": {"Ga 4s": 0.13, "Ga 4p": 0.25, "Sn 5s": 0.081, "Sn 5p": 0.44}}, "structure": {"cell": {"a": 4.666, "b": 13.868, "c": 8.669}, "sites": [["Mg", "2a", 0, 0, 0], ["Mg", "4i", 0, 0.3321, 0], ["Mg", "4j", 0, 0.3394, 0.5], ["Ga", "2d", 0, 0, 0.5], ["Sn", "4l", 0, 0.5, 0.244], ["Sn", "8n", 0, 0.1668, 0.2495]], "relaxed_in": "r²SCAN", "starting_structure": "a calculated one from the Alexandria database"}, "ground_state": {"method": "r²SCAN", "program": "our DFT code", "energy_above_hull_meV_per_atom": 139, "magnetic_order": "none"}, "notes_on_the_results": {"notes": ["Within 1.5 eV of the Fermi level the density of states, per eV and atom and averaged over about 0.1 eV, is highest (0.49) at the upper end of that range. Within 1.5 eV of the Fermi level it is lowest (0.37) at −0.05 eV."]}, "run_times": {"this_property": ["Our DFT code, r²SCAN single point with density of states (12 atoms, 256 k-points, 1,800-point k-mesh for the density of states): 55 s on 16 vCPUs (AMD EPYC)."]}}